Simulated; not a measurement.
{"formula": "YAlTeO6", "space_group": "P-31c", "property": "Seebeck coefficient against doping and temperature", "of": {"carriers": "holes"}, "method": {"name": "Boltzmann equation at a constant relaxation time, on r²SCAN's bands with spin–orbit coupling", "program": "The DFT code and BoltzTraP2 26.3.1", "known_error": "In our only tests with gaps over 1 eV in r²SCAN, on three oxides and TiCoSb, whose gaps reach 2.2 eV, it fell short of all 14 measured coefficients, typically by a third. Our checks add no k-points between the lines that a note describes, so a value can occasionally be off by several times what they show, above all where many bands cross near an edge, as in a supercell."}, "notes": ["Each mass is that of one parabolic band with as many holes and the same conductivity or Seebeck coefficient.", "The values without an axis are for grains of all orientations side by side.", "While one sign of carrier conducts, the coefficient depends on how the relaxation time changes with energy, and not on its length. The second set of values has scattering in proportion to the density of states, which in doped crystals missed measurements by more, nearly always falling short, and sometimes had the wrong sign.", "Doping only moves the Fermi level in the static crystal's bands, which is crude at 10²¹ per cm³. Phonon drag and polarons are left out, and whether the crystal can be so doped or so heated isn't calculated.", "The remaining notes are on the crystal's structure and ground state.", "The gap in r²SCAN is typically 20 to 30% too narrow, by our tests."], "caution": "Some of these results are doubtful; see the notes after them.", "structure": {"cell": {"a": 5.017, "c": 9.79}, "sites": [["Y", "2b", 0, 0, 0], ["Al", "2c", "1/3", "2/3", 0.25], ["Te", "2d", "2/3", "1/3", 0.25], ["O", "12i", 0.002, 0.3666, 0.1421]], "relaxed_in": "r²SCAN", "starting_structure": "a calculated one from the Alexandria database"}, "values": {"net_doping_per_cm3": [1e+18, 1e+19, 1e+20, 1e+21], "seebeck_coefficient_microvolt_per_K": {"300 K": [778, 580, 382, 187], "600 K": [857, 659, 460, 265], "900 K": [899, 700, 502, 305]}, "seebeck_coefficient_with_scattering_by_density_of_states_microvolt_per_K": {"300 K": [746, 547, 349, 150], "600 K": [829, 630, 432, 238], "900 K": [883, 685, 486, 291]}, "seebeck_coefficient_by_axis_microvolt_per_K": {"a": {"300 K": [777, 579, 380, 184], "600 K": [851, 652, 454, 258], "900 K": [895, 697, 498, 302]}, "c": {"300 K": [780, 581, 383, 189], "600 K": [863, 665, 466, 271], "900 K": [902, 703, 505, 308]}}, "conductivity_over_relaxation_time_1e18_per_ohm_m_s": {"300 K": [0.0068, 0.068, 0.68, 6.2], "600 K": [0.0045, 0.045, 0.45, 4.2], "900 K": [0.0036, 0.035, 0.35, 3.4]}, "conductivity_over_relaxation_time_by_axis_1e18_per_ohm_m_s": {"a": {"300 K": [0.0051, 0.051, 0.5, 4.6], "600 K": [0.0032, 0.032, 0.32, 3.0], "900 K": [0.0025, 0.025, 0.25, 2.4]}, "c": {"300 K": [0.01, 0.1, 1.0, 9.4], "600 K": [0.007, 0.07, 0.7, 6.7], "900 K": [0.0057, 0.057, 0.57, 5.5]}}, "fermi_level_below_the_valence_band_top_eV": {"300 K": [-0.18, -0.12, -0.06, 0.0], "600 K": [-0.42, -0.3, -0.18, -0.06], "900 K": [-0.67, -0.49, -0.32, -0.13]}, "conductivity_mass_in_electron_masses": {"300 K": [4.1, 4.1, 4.2, 4.5], "600 K": [6.3, 6.3, 6.3, 6.6], "900 K": [7.9, 7.9, 8.0, 8.2]}, "seebeck_mass_in_electron_masses": {"300 K": [9.1, 9.1, 9.0, 8.5], "600 K": [8.4, 8.4, 8.3, 8.3], "900 K": [7.7, 7.7, 7.7, 7.6]}, "highest_power_factor_over_relaxation_time_1e10_W_per_m_K2_s": {"300 K": 22, "600 K": 30, "900 K": 32}, "doping_at_that_power_factor_per_cm3": {"300 K": 1e+21, "600 K": 1e+21, "900 K": 1e+21}, "seebeck_coefficient_at_that_power_factor_microvolt_per_K": {"300 K": 187, "600 K": 265, "900 K": 305}, "gap_of_these_bands_eV": 4.49}, "ground_state": {"method": "r²SCAN", "program": "dft", "energy_above_hull_meV_per_atom": 0, "magnetic_order": "none"}, "notes_on_the_results": {"notes": ["The bands have a gap of 4.49 eV, against a gap of 4.48 eV without spin–orbit coupling.", "Within 0.3 eV of their top, the valence bands have maxima at a point near k = (0.2, 0.19, 0.06) (one valley), at a point near k = (0.14, 0.13, 0.19) (6 valleys, 0.09 eV lower), at Γ (one valley, 0.10 eV lower), at L (3 valleys, 0.10 eV lower) and further off at other points. Here k is in the reciprocal axes of the conventional cell. Valleys with a barrier of under 15 meV between them count as one. Where two bands cross, the interpolation can make the crossing look like a valley.", "The sums count the calculated bands' states within 1.2 eV of the band edges, with BoltzTraP2's limit on the Fermi function's argument (fd._FD_XMAX) set to 60. For the second set, our script finds the mean squared velocity at each energy in bins of 0.005 meV, on up to eight randomly shifted k-meshes.", "BoltzTraP2 interpolated the bands from 321 k-points that symmetry leaves distinct, and misses further points near the edges by about 3 meV. The crystal's lattice planes lie up to 9.8 Å apart, so each k-point near a band edge was put on a line of 16 across the zone, at right angles to those planes. As a check, the sums were repeated with lines of half as many, and with a Fourier series that is smoother from one line to the next, each time with other random shifts. That changes the given tables of Seebeck coefficients and conductivities by 4% or less, with a coefficient's size taken as at least 86 μV/K and at most 500.", "The highest power factor is sought among the dopings of 10¹⁷ to 10²¹ per cm³ that give the coefficient the carriers' own sign, and leave the Fermi level within 0.5 eV of the gap. At 300, 600 and 900 K it is still rising at one of those limits."]}, "run_times": {"this_property": ["r²SCAN+SOC single point with band energies, 2 runs (18 atoms, 48 k-points): 13 s (bands at 35 k-points) and 20 s (bands at 88 k-points) on 16 vCPUs (AMD EPYC).", "r²SCAN+SOC single point with band energies (18 atoms, 48 k-points, bands at 244 k-points): 1.9 min on 16 vCPUs (Intel Xeon).", "BoltzTraP2, band interpolation and Boltzmann transport, 3 runs (18 atoms, 16 bands): from 20 s (165 irreducible k-points) to 21 s (321 irreducible k-points) on 4 vCPUs (AMD EPYC), summing to 62 s.", "BoltzTraP2, band interpolation and search for valleys (18 atoms, 16 bands, 83 irreducible k-points): 2 s on 4 vCPUs (AMD EPYC).", "Together these used 43 vCPU-minutes."]}}